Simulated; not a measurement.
{"formula": "Mn2NiIn", "space_group": "F-43m", "property": "magnetic ground state among collinear orders", "method": {"name": "r²SCAN", "program": "dft", "known_error": "On metals of V to Ni other than oxides and halides in our tests, it told rightly whether a magnet has a net moment or is an antiferromagnet in 82 of 96, made strong magnets' net moments 14% too large on average, and gave moments to 13 of 22 that have no magnetic order. Its competing phases and elements may have used any of our builds. Put on one zero, their energies agreed within 0.13 meV per atom in nine of ten, but about one magnetic run in fifty ended in another state."}, "notes": ["The moments are spins alone, and a site's is that within a sphere whose radius is about 0.4 of its atom's shortest bond.", "A label such as Mn1 counts that element's sites, in the structure's order.", "Moments that are too large can reverse the polarisation's sign, as they do in iron.", "In our tests r²SCAN made most magnetic metals' net moments too large, a few by over half. A weak moment can be several times too large, and even a large one may not be real.", "r²SCAN's large moments on Mn made several metals' volumes over 5% too large in our tests."], "caution": "Some of these results are doubtful; see the notes after them.", "structure": {"cell": {"a": 6.2}, "sites": [["Mn", "4a", 0, 0, 0], ["Mn", "4c", 0.25, 0.25, 0.25], ["Ni", "4b", 0.5, 0.5, 0.5], ["In", "4d", 0.75, 0.75, 0.75]], "relaxed_in": "r²SCAN", "starting_structure": "a calculated one from the Alexandria database"}, "values": {"magnetic_order": "ferrimagnetic", "kind_of_order_is_decided_in_this_method": true, "net_moment_μB_per_formula_unit": 0.3, "magnetisation_T": 0.058, "site_moments_μB": {"Mn1": -3.77, "Mn2": 3.94, "Ni": 0.08}, "spin_polarisation_at_fermi_level_percent": -7, "list_of_orders": [{"order": "the ground state's order (spins opposed in all of the Mn1–Mn2 pairs at 2.72 Å, none of the Mn1–Mn1 pairs at 4.43 Å and none of the Mn2–Mn2 pairs at 4.43 Å)", "energy_meV_per_magnetic_atom": -63}, {"order": "parallel spins", "energy_meV_per_magnetic_atom": 0}, {"order": "spins opposed in half of the Mn1–Mn2 pairs at 2.72 Å, 2/3 of the Mn1–Mn1 pairs at 4.43 Å and none of the Mn2–Mn2 pairs at 4.43 Å", "energy_meV_per_magnetic_atom": 3.4}]}, "ground_state": {"method": "r²SCAN", "program": "dft", "energy_above_hull_meV_per_atom": 70}, "notes_on_the_results": {"notes": ["By their coarse meshes of k-points, the list's energies can be several meV off.", "The polarisation is averaged over about 0.1 eV, and is negative since it favours the minority spin.", "Spins are opposed in all of the Mn1–Mn2 pairs at 2.68 Å.", "This is the lowest state found from eight collinear starts. The list's distances and energies, per Mn, are from rougher runs with fewer k-points, on the structure relaxed from parallel spins. With the two compared states relaxed and with the full k-points, this state lies 77 meV per Mn below parallel spins. The list leaves out further states, from +8.2 up."]}}